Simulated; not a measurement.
{"formula": "Sb2S3", "space_group": "Pnma", "property": "formation and cohesive energy", "units": {"formation energy": "eV per atom", "cohesive energy": "eV per atom"}, "notes": ["The measured volume is a single paper's, mostly at room temperature, and other papers' can differ from it by 1 or 2%.", "These energies are for 0 K, without zero-point motion, and without spin–orbit coupling unless their method names it.", "The starting structure is a measured one from the Crystallography Open Database, with 20 atoms in the primitive cell.", "A method without structure_from relaxed the crystal itself. Its time sums all of its runs on this crystal, with any search of magnetic orders. A method with structure_from starts from that ground state, whose runs its time leaves out, and so does one with relaxed_again_from, which then relaxes the crystal by its own method. Runs on elements and free atoms, which many crystals share, are mostly left out too. Machines differ, so like runs' times can differ severalfold. K-points are counted before symmetry."], "calculated": {"learned potentials": [{"method": "MACE-MPA-0 (a learned potential that was trained on PBE), at its own relaxed structure and not DFT's", "program": "UPET 0.3.1; MACE 0.3.16; ASE 3.30", "values": {"formation energy": -0.257}, "vCPU_hours": 0.85, "longest_run": "The learned potentials MACE-MPA-0, PET-MAD, PET-OMat and PET-OMATPES, relaxation in each (32 atoms): 1.9 min on 4 vCPUs (AMD EPYC)", "time_is_shared_with": ["PET-MAD", "PET-OMATPES", "PET-OMat"]}, {"method": "PET-MAD (a learned potential that was trained on r²SCAN), at its own relaxed structure and not DFT's", "program": "UPET 0.3.1; MACE 0.3.16; ASE 3.30", "values": {"formation energy": -0.291}, "vCPU_hours": 0.85, "longest_run": "The learned potentials MACE-MPA-0, PET-MAD, PET-OMat and PET-OMATPES, relaxation in each (32 atoms): 1.9 min on 4 vCPUs (AMD EPYC)", "time_is_shared_with": ["PET-OMATPES", "PET-OMat", "MACE-MPA-0"]}, {"method": "PET-OMat (a learned potential that was trained on PBE), at its own relaxed structure and not DFT's", "program": "UPET 0.3.1; MACE 0.3.16; ASE 3.30", "values": {"formation energy": -0.246}, "vCPU_hours": 0.85, "longest_run": "The learned potentials MACE-MPA-0, PET-MAD, PET-OMat and PET-OMATPES, relaxation in each (32 atoms): 1.9 min on 4 vCPUs (AMD EPYC)", "time_is_shared_with": ["PET-MAD", "PET-OMATPES", "MACE-MPA-0"]}, {"method": "PET-OMATPES (a learned potential that was trained on r²SCAN), at its own relaxed structure and not DFT's", "program": "UPET 0.3.1; MACE 0.3.16; ASE 3.30", "values": {"formation energy": -0.299}, "vCPU_hours": 0.85, "longest_run": "The learned potentials MACE-MPA-0, PET-MAD, PET-OMat and PET-OMATPES, relaxation in each (32 atoms): 1.9 min on 4 vCPUs (AMD EPYC)", "time_is_shared_with": ["PET-MAD", "PET-OMat", "MACE-MPA-0"]}], "the local density approximation": [{"method": "LDA", "program": "our DFT code", "notes": ["Its PAW files were made for PBE, and in tests two programs' LDA formation energies typically differed by 0.01 eV per atom, and by 0.02 in oxides."], "values": {"formation energy": -0.311}, "volume_above_measured_percent": -6.9, "vCPU_hours": 0.34, "longest_run": "Our DFT code, LDA relaxation (20 atoms, 20 k-points, 13 steps): 92 s on 4 vCPUs (Intel Xeon)"}], "GGAs": [{"method": "BLYP", "program": "our DFT code", "caution": "Some of these results are doubtful; see the notes after them.", "values": {"formation energy": -0.236}, "volume_above_measured_percent": 36.2, "vCPU_hours": 0.58, "longest_run": "Our DFT code, BLYP relaxation (20 atoms, 20 k-points, 25 steps): 3.7 min on 4 vCPUs (Intel Xeon)", "notes_on_the_results": {"notes": ["Its relaxation moved far from the starting structure, so its bonding may differ from the real crystal's.", "Its layers, chains or molecules are all but unbound in this functional, so its volume probably depends on where the relaxation stopped."]}}, {"method": "PBE", "program": "VASP 6.6.1", "values": {"formation energy": -0.255}, "volume_above_measured_percent": 9.2}, {"method": "PBE", "program": "our DFT code", "values": {"formation energy": -0.264}, "volume_above_measured_percent": 9.2, "vCPU_hours": 0.51, "longest_run": "Our DFT code, PBE relaxation (20 atoms, 20 k-points, 10 steps): 1.7 min on 4 vCPUs (Intel Xeon)"}, {"method": "PBEsol", "program": "our DFT code", "values": {"formation energy": -0.297}, "volume_above_measured_percent": -3.2, "vCPU_hours": 0.39, "longest_run": "Our DFT code, PBEsol relaxation (20 atoms, 20 k-points, 13 steps): 1.7 min on 4 vCPUs (Intel Xeon)"}, {"method": "PBEsol", "program": "VASP 6.6.1", "values": {"formation energy": -0.287}, "volume_above_measured_percent": -2.9}, {"method": "revPBE", "program": "our DFT code", "caution": "Some of these results are doubtful; see the notes after them.", "values": {"formation energy": -0.226}, "volume_above_measured_percent": 41.1, "vCPU_hours": 0.49, "longest_run": "Our DFT code, revPBE relaxation (20 atoms, 20 k-points, 25 steps): 3.6 min on 4 vCPUs (Intel Xeon)", "notes_on_the_results": {"notes": ["Its relaxation moved far from the starting structure, so its bonding may differ from the real crystal's.", "Its layers, chains or molecules are all but unbound in this functional, so its volume probably depends on where the relaxation stopped."]}}, {"method": "RPBE", "program": "our DFT code", "caution": "Some of these results are doubtful; see the notes after them.", "values": {"formation energy": -0.23}, "volume_above_measured_percent": 39.3, "vCPU_hours": 0.62, "longest_run": "Our DFT code, RPBE relaxation (20 atoms, 20 k-points, 29 steps): 4.5 min on 4 vCPUs (Intel Xeon)", "notes_on_the_results": {"notes": ["Its relaxation moved far from the starting structure, so its bonding may differ from the real crystal's.", "Its layers, chains or molecules are all but unbound in this functional, so its volume probably depends on where the relaxation stopped."]}}], "GGAs with dispersion forces": [{"method": "BEEF-vdW", "program": "VASP 6.6.1", "values": {"formation energy": -0.282}, "volume_above_measured_percent": 12.1}, {"method": "optB86b-vdW", "program": "VASP 6.6.1", "values": {"formation energy": -0.317}, "volume_above_measured_percent": -0.2}, {"method": "optB88-vdW", "program": "VASP 6.6.1", "values": {"formation energy": -0.325}, "volume_above_measured_percent": 3.0}, {"method": "PBE+D3", "program": "our DFT code", "values": {"formation energy": -0.322}, "volume_above_measured_percent": -3.7, "vCPU_hours": 0.62, "longest_run": "Our DFT code, PBE+D3 relaxation (20 atoms, 20 k-points, 13 steps): 2.2 min on 4 vCPUs (Intel Xeon)"}, {"method": "rev-vdW-DF2", "program": "VASP 6.6.1", "values": {"formation energy": -0.315}, "volume_above_measured_percent": 0.3}, {"method": "revPBE+D3", "program": "our DFT code", "values": {"formation energy": -0.355}, "volume_above_measured_percent": -7.5, "vCPU_hours": 0.32, "longest_run": "Our DFT code, revPBE+D3 relaxation (20 atoms, 20 k-points, 11 steps): 83 s on 4 vCPUs (Intel Xeon)"}, {"method": "rVV10", "program": "VASP 6.6.1", "values": {"formation energy": -0.313}, "volume_above_measured_percent": 4.5}, {"method": "vdW-DF-cx", "program": "VASP 6.6.1", "values": {"formation energy": -0.316}, "volume_above_measured_percent": -2.8}, {"method": "vdW-DF2", "program": "VASP 6.6.1", "values": {"formation energy": -0.317}, "volume_above_measured_percent": 17.7}, {"method": "vdW-DF3-opt2", "program": "VASP 6.6.1", "values": {"formation energy": -0.318}, "volume_above_measured_percent": -0.7}, {"method": "BEEF-vdW, with its ensemble's spread", "program": "VASP 6.6.1", "relaxed_again_from": "r²SCAN+rVV10", "uncertainty_of_the_calculation": {"formation energy": 0.06}, "values": {"formation energy": -0.282}}], "meta-GGAs": [{"method": "LAK", "program": "VASP 6.6.1", "values": {"formation energy": -0.29}, "volume_above_measured_percent": 14.2}, {"method": "MS2", "program": "VASP 6.6.1", "values": {"formation energy": -0.289}, "volume_above_measured_percent": 3.1}, {"method": "OFR2", "program": "VASP 6.6.1", "notes": ["In our tests this functional took one or more elements, which it isn't run on, to energies that seem too low by over 0.1 eV per atom. A compound could do the same."], "values": {"formation energy": -0.285}, "volume_above_measured_percent": 0.7}, {"method": "revTPSS", "program": "VASP 6.6.1", "notes": ["In our tests this functional took one or more elements, which it isn't run on, to energies that seem too low by over 0.1 eV per atom. A compound could do the same."], "values": {"formation energy": -0.297}, "volume_above_measured_percent": 2.1}, {"method": "r²SCAN", "program": "our DFT code", "values": {"formation energy": -0.304, "cohesive energy": 3.09}, "volume_above_measured_percent": 6.6, "vCPU_hours": 1.2, "longest_run": "Our DFT code, r²SCAN relaxation (20 atoms, 20 k-points, 8 steps): 2.2 min on 16 vCPUs (Intel Xeon)"}, {"method": "r²SCAN", "program": "VASP 6.6.1", "values": {"formation energy": -0.306, "cohesive energy": 3.08}, "volume_above_measured_percent": 6.6}, {"method": "r²SCAN", "program": "ABINIT 10.8.3", "values": {"formation energy": -0.308}, "volume_above_measured_percent": 6.6}, {"method": "r²SCAN+D3", "program": "our DFT code", "values": {"formation energy": -0.319}, "volume_above_measured_percent": 1.1, "vCPU_hours": 0.68, "longest_run": "Our DFT code, r²SCAN+D3 relaxation (20 atoms, 20 k-points, 11 steps): 54 s on 16 vCPUs (Intel Xeon)"}, {"method": "r²SCAN+D4", "program": "our DFT code", "values": {"formation energy": -0.316}, "volume_above_measured_percent": 2.2, "vCPU_hours": 1.1, "longest_run": "Our DFT code, r²SCAN+D4 relaxation (20 atoms, 20 k-points, 12 steps): 2.0 min on 16 vCPUs (Intel Xeon)"}, {"method": "r²SCAN+rVV10", "program": "our DFT code", "values": {"formation energy": -0.319, "cohesive energy": 3.28}, "volume_above_measured_percent": 1.4, "vCPU_hours": 0.94, "longest_run": "Our DFT code, r²SCAN+rVV10 relaxation (20 atoms, 20 k-points, 13 steps): 99 s on 16 vCPUs (Intel Xeon)"}, {"method": "r²SCAN-L", "program": "VASP 6.6.1", "notes": ["In our tests this functional took one or more elements, which it isn't run on, to energies that seem too low by over 0.1 eV per atom. A compound could do the same."], "values": {"formation energy": -0.311}, "volume_above_measured_percent": 6.6}, {"method": "SCAN", "program": "VASP 6.6.1", "values": {"formation energy": -0.253}, "volume_above_measured_percent": 4.0}, {"method": "r²SCAN+rVV10, corrected for spin–orbit coupling", "program": "our DFT code", "structure_from": "r²SCAN+rVV10", "spin_orbit_shift_from": {"formation energy": "r²SCAN+rVV10+SOC in our DFT code", "cohesive energy": "r²SCAN+rVV10+SOC in our DFT code"}, "values": {"formation energy": -0.309}, "vCPU_hours": 0.4, "longest_run": "Our DFT code, r²SCAN+rVV10+SOC single point with band energies (20 atoms, 12 k-points, bands at 13 k-points): 89 s on 16 vCPUs (Intel Xeon)"}, {"method": "r²SCAN, corrected for spin–orbit coupling", "program": "our DFT code", "structure_from": "r²SCAN", "spin_orbit_shift_from": {"formation energy": "r²SCAN+SOC in our DFT code", "cohesive energy": "r²SCAN+SOC in our DFT code"}, "values": {"formation energy": -0.294}, "vCPU_hours": 1.2, "longest_run": "Our DFT code, r²SCAN+SOC single point with band energies (20 atoms, 12 k-points, bands at 14 k-points): 4.6 min on 16 vCPUs (Intel Xeon)"}], "hybrid functionals": [{"method": "HSE06", "program": "our DFT code", "values": {"formation energy": -0.26}, "volume_above_measured_percent": 7.2, "vCPU_hours": 5.3, "longest_run": "Our DFT code, HSE06 relaxation (20 atoms, 12 k-points, 9 steps): 10 min on 16 vCPUs (Intel Xeon)"}, {"method": "HSE06", "program": "VASP 6.6.1", "values": {"formation energy": -0.248}, "volume_above_measured_percent": 8.1}, {"method": "HSE06+D3", "program": "our DFT code", "values": {"formation energy": -0.304}, "volume_above_measured_percent": -5.8, "vCPU_hours": 12, "longest_run": "Our DFT code, HSE06+D3 relaxation (20 atoms, 12 k-points, 9 steps): 28 min on 16 vCPUs (Intel Xeon)"}, {"method": "HSEsol", "program": "our DFT code", "values": {"formation energy": -0.281}, "volume_above_measured_percent": -0.8, "vCPU_hours": 5.4, "longest_run": "Our DFT code, HSEsol relaxation (20 atoms, 12 k-points, 9 steps): 12 min on 16 vCPUs (Intel Xeon)"}, {"method": "PBE0", "program": "our DFT code", "values": {"formation energy": -0.265}, "volume_above_measured_percent": 7.4, "vCPU_hours": 7.3, "longest_run": "Our DFT code, PBE0 relaxation (20 atoms, 12 k-points, 7 steps): 19 min on 16 vCPUs (Intel Xeon)"}, {"method": "r²SCAN0", "program": "our DFT code", "values": {"formation energy": -0.285}, "volume_above_measured_percent": 6.6, "vCPU_hours": 6.0, "longest_run": "Our DFT code, r²SCAN0 relaxation (20 atoms, 12 k-points, 9 steps): 16 min on 16 vCPUs (Intel Xeon)"}, {"method": "r²SCANh", "program": "our DFT code", "values": {"formation energy": -0.295}, "volume_above_measured_percent": 6.2, "vCPU_hours": 6.3, "longest_run": "Our DFT code, r²SCANh relaxation (20 atoms, 12 k-points, 7 steps): 17 min on 16 vCPUs (Intel Xeon)"}, {"method": "HSE06, corrected for spin–orbit coupling", "program": "our DFT code", "structure_from": "HSE06", "spin_orbit_shift_from": {"formation energy": "r²SCAN+SOC in our DFT code"}, "values": {"formation energy": -0.249}, "vCPU_hours": 5.0, "longest_run": "Our DFT code, HSE06+SOC single point with band energies (20 atoms, 6 k-points, bands at 2 k-points): 8.7 min on 32 vCPUs (Intel Xeon)"}], "the RPA": [{"method": "RPA", "program": "VASP 6.6.1", "structure_from": "r²SCAN+rVV10", "uncertainty_of_the_calculation": {"formation energy": 0.03, "cohesive energy": 0.06}, "notes": ["The RPA's orbitals, r²SCAN's and not PBEsol's, were chosen here partly because they matched measured energies and volumes slightly better, in tests that may have included this crystal."], "values": {"formation energy": -0.31, "cohesive energy": 3.04}}], "quantum Monte Carlo and coupled clusters": [{"method": "diffusion Monte Carlo", "program": "QMCPACK 4.4.0; Quantum ESPRESSO 7.5", "structure_from": "r²SCAN+rVV10", "uncertainty_of_the_calculation": {"cohesive energy": 0.07}, "values": {"cohesive energy": 3.04}, "notes_on_the_results": {"notes": ["The walks' statistics alone give an error of 0.019. In our tests this set-up bound solid S, Se, Br and I too weakly, once spin–orbit coupling was allowed for."]}}]}, "without_a_value": [{"methods": ["B3LYP in our DFT code"], "why": "It ran, and gave no value of this that we count. Its report says: Elemental Sb couldn't be calculated in B3LYP, so there is no formation energy."}, {"methods": ["AM05 in VASP"], "why": "It ran, and gave no value of this that we count. Its report says: Elemental S couldn't be calculated in AM05, so there is no formation energy."}, {"methods": ["AFQMC on cohesion"], "why": "Our set-up doesn't run it: Its cell has over 96 electrons to be walked, which is too many for the memory that a run is given here, in the larger basis that a cohesive energy needs."}]}